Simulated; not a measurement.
{"formula": "Tl3Cu2MgF9", "space_group": "Pmm2", "property": "altermagnetism and spin splitting", "method": {"name": "r²SCAN+U (U = 3 eV on Cu)", "program": "dft", "known_error": "Its classing of a given order agreed with a second analysis for all 137 antiferromagnets in our tests, so it is as sure as the calculated order and structure."}, "notes": ["These values belong to the calculated collinear order, which may well not be the real one, and another order would have others.", "The values leave out spin–orbit coupling.", "The remaining notes are on the crystal's structure and ground state.", "In our tests on five chlorides and bromides, the gap in r²SCAN with a U was up to 1.5 eV too narrow. We have tested no fluoride, whose gap may be several eV too narrow.", "r²SCAN+U can choose the wrong magnetic order, or give one to a crystal that really has none.", "Where Cu is beyond divalent, the gap and the moments can be false: r²SCAN with a U gave both to LaCuO₃, whose films are paramagnetic metals (Wang et al., arXiv:2504.07369, 2025).", "With a U, an order of the d orbitals can distort a crystal far more than it really does."], "structure": {"cell": {"a": 4.016, "b": 4.202, "c": 12.239}, "sites": [["Tl", "1a", 0, 0, 0], ["Tl", "1a", 0, 0, 0.3197], ["Tl", "1a", 0, 0, 0.6562], ["Cu", "1d", 0.5, 0.5, 0.1614], ["Cu", "1d", 0.5, 0.5, 0.8259], ["Mg", "1d", 0.5, 0.5, 0.4889], ["F", "1b", 0, 0.5, 0.1607], ["F", "1b", 0, 0.5, 0.4887], ["F", "1b", 0, 0.5, 0.8266], ["F", "1c", 0.5, 0, 0.1603], ["F", "1c", 0.5, 0, 0.4895], ["F", "1c", 0.5, 0, 0.8269], ["F", "1d", 0.5, 0.5, 0.0023], ["F", "1d", 0.5, 0.5, 0.3216], ["F", "1d", 0.5, 0.5, 0.6533]], "relaxed_in": "r²SCAN+U (U = 3 eV on Cu)", "starting_structure": "a calculated one, made by putting other elements into a structure from the Materials Project or the Crystallography Open Database and relaxing it with the learned potential PET-OMat"}, "values": {"is_altermagnet": false, "largest_spin_moment_within_a_sphere_μB": 0.83}, "ground_state": {"method": "r²SCAN+U", "program": "dft", "energy_above_hull_meV_per_atom": 33, "magnetic_order": "antiferromagnetic"}, "notes_on_the_results": {"notes": ["In the calculated order, spins are opposed in all of the Cu1–Cu1 pairs at 4.02 Å and in all of the Cu2–Cu2 pairs at 4.02 Å. An element's sites are numbered as they come in the structure. The real crystal's pattern can be another.", "It isn't an altermagnet, since a translation takes one spin's atoms to the other's, which makes the two spins' bands the same at every k-point. None of the orders that were searched is one.", "The remaining notes are on the crystal's structure and ground state.", "The crystal's relaxation began in space group P4/mmm with 15 atoms in the primitive cell, and didn't keep that symmetry."]}}